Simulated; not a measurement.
{"series": "Responses to fields and strains: Fluorite oxides with 4 Si on cation sites, in a cell of 32 formula units, stress-free", "what_changes": "the host", "about": "These values are gathered from the members' own records, and the series may have further members that aren't given here. A pair of members is compared in the methods that have both. The methods disagree on it if two put it in opposite orders, each by more than any stated margin, and it's otherwise too close to tell if one is within that margin. Signs are counted likewise. A percentage is null where the mean size is within the margin. Agreement between methods doesn't show that they're right.", "quantities": [{"quantity": "the tetragonal phase's mean static permittivity", "methods_and_checks": ["DFT, for one domain at 0 K, from structures that the learned potential PET-MAD proposed. Each functional has its own relaxations. Against measurements, the static permittivity of stress-free cells in r²SCAN+rVV10 had errors of −31 to +145% (8 values) in HfO2 and its alloys and −11 to +27% (6 values) in ZrO2 and its alloys."], "members": [{"member": "Hf0.5Zr0.5O2", "note": "In every method the tetragonal cell has distorted with the cell's own period, and only 36 to 64% of the Hf and Zr that could have eight bonds keep them. That can halve its permittivity. In r²SCAN+rVV10 the tetragonal cell would deform if it were wholly free, so its permittivity is only that of a held cell. The other methods weren't tested for that.", "PBEsol": 31.1, "LDA": 27.7, "HSE06": 28.7}, {"member": "HfO2", "note": "In every method the tetragonal cell has distorted with the cell's own period, and only 29 to 43% of the Hf and Zr that could have eight bonds keep them. That can halve its permittivity. In r²SCAN+rVV10 the tetragonal cell would deform if it were wholly free, so its permittivity is only that of a held cell. The other methods weren't tested for that.", "PBEsol": 26.9, "LDA": 27.6, "HSE06": 24.4}, {"member": "ZrO2", "note": "In every method the tetragonal cell has distorted with the cell's own period, and only 46 to 54% of the Hf and Zr that could have eight bonds keep them. That can halve its permittivity.", "r²SCAN+rVV10": 28.0, "r²SCAN": 28.5, "PBEsol": 30.0, "LDA": 27.3, "HSE06": 27.4}]}, {"quantity": "the monoclinic phase's mean static permittivity", "methods_and_checks": ["DFT, for one domain at 0 K, from structures that the learned potential PET-MAD proposed. Each functional has its own relaxations. Against measurements, the static permittivity of stress-free cells in r²SCAN+rVV10 had errors of −31 to +145% (8 values) in HfO2 and its alloys and −11 to +27% (6 values) in ZrO2 and its alloys."], "members": [{"member": "Hf0.5Zr0.5O2", "note": "No value in r²SCAN+rVV10. It relaxed to a structure nearer to the tetragonal phase."}, {"member": "HfO2", "note": "In every method the monoclinic cell lies 28 to 35% of the way from the pure phase to the tetragonal phase, so its permittivity can be far from an undistorted one's.", "r²SCAN+rVV10": 19.5, "r²SCAN": 19.9, "PBEsol": 19.2, "LDA": 17.9, "HSE06": 19.4}, {"member": "ZrO2", "note": "In r²SCAN+rVV10, r²SCAN and HSE06 the monoclinic cell lies 25 to 35% of the way from the pure phase to the polar phase or the tetragonal phase, so its permittivity can be far from an undistorted one's. Of two searches for the stress-free monoclinic phase, before any neutral vacancy was added, the less distorted cell was kept, which lay 35% of the way to another phase or variant. The other, at 41%, was 3 meV per formula unit lower in r²SCAN+rVV10.", "r²SCAN+rVV10": 21.7, "r²SCAN": 21.8, "PBEsol": 21.1, "LDA": 19.7, "HSE06": 21.2}], "agreement": {"margin": 0.2, "all methods": {"on_each_member's_sign": {"agree": 2, "disagree": 0}, "on_each_pair's_order": {"agree": 1, "disagree": 0}}, "r²SCAN against r²SCAN+rVV10": {"on_each_member's_sign": {"agree": 2, "disagree": 0}, "on_each_pair's_order": {"agree": 1, "disagree": 0}, "mean_difference": 0.25, "mean_absolute_difference_as_percent_of_the_mean_size": 1.2, "mean_absolute_difference_in_changes_between_members_as_percent_of_their_mean_size": 13.6}, "PBEsol against r²SCAN+rVV10": {"on_each_member's_sign": {"agree": 2, "disagree": 0}, "on_each_pair's_order": {"agree": 1, "disagree": 0}, "mean_difference": -0.45, "mean_absolute_difference_as_percent_of_the_mean_size": 2.2, "mean_absolute_difference_in_changes_between_members_as_percent_of_their_mean_size": 13.6}, "LDA against r²SCAN+rVV10": {"on_each_member's_sign": {"agree": 2, "disagree": 0}, "on_each_pair's_order": {"agree": 1, "disagree": 0}, "mean_difference": -1.8, "mean_absolute_difference_as_percent_of_the_mean_size": 8.7, "mean_absolute_difference_in_changes_between_members_as_percent_of_their_mean_size": 18.2}, "HSE06 against r²SCAN+rVV10": {"on_each_member's_sign": {"agree": 2, "disagree": 0}, "on_each_pair's_order": {"agree": 1, "disagree": 0}, "mean_difference": -0.3, "mean_absolute_difference_as_percent_of_the_mean_size": 1.5, "mean_absolute_difference_in_changes_between_members_as_percent_of_their_mean_size": 18.2}}}]}